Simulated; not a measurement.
{"formula": "Cs4CoCl6", "space_group": "Cc", "property": "relaxed structure and formation energy", "method": {"name": "r²SCAN+U+rVV10 (U = 2.3 eV on Co)", "program": "dft", "known_error": "On oxides and halides with a U in our tests, it missed measured formation enthalpies by 0.03 eV per atom and volumes by 2% on average. Its competing phases and elements may have used any of our builds. Put on one zero, their energies agreed within 0.13 meV per atom in nine of ten, but about one magnetic run in fifty ended in another state."}, "notes": ["A learned potential took the relaxation's first steps, and DFT finished it. No distortion of lower symmetry was looked for, except any that an order of spins or orbitals brings, so the crystal may be unstable against one.", "The hull is built from a list of measured and predicted phases of these elements, in the same method. Most of those were relaxed by a learned potential and then loosely by DFT, which in a few left the potential's cell as it was.", "The energies of the metals with a U, and of O₂, F₂ and Cl₂, each have a shift that is fitted to measured formation enthalpies.", "A label such as Cs1 counts that element's sites, in the structure's order.", "The formation energy is relative to bcc Cs, Co's fitted energy and Cl₂'s fitted energy.", "Our list of phases has no other structure of this formula, so none was compared.", "In our tests on five chlorides and bromides, the gap in r²SCAN with a U was up to 1.5 eV too narrow.", "r²SCAN+U+rVV10 can choose the wrong magnetic order, or give one to a crystal that really has none."], "caution": "Some of these results are doubtful; see the notes after them.", "structure": {"cell": {"a": 13.837, "b": 6.943, "c": 17.281, "beta": 103.63}, "sites": [["Cs", "4a", 0, 0.2449, 0], ["Cs", "4a", 0.0022, 0.2341, 0.3221], ["Cs", "4a", 0.1647, 0.2452, 0.7091], ["Cs", "4a", 0.3282, 0.2403, 0.0691], ["Co", "4a", 0.2932, 0.2522, 0.3082], ["Cl", "4a", 0.0453, 0.2589, 0.5196], ["Cl", "4a", 0.1685, 0.2561, 0.1941], ["Cl", "4a", 0.2627, -0.0095, 0.8856], ["Cl", "4a", 0.2917, 0.5206, 0.3808], ["Cl", "4a", 0.365, 0.2659, 0.6329], ["Cl", "4a", 0.4477, 0.2275, 0.2826]], "relaxed_in": "r²SCAN+U+rVV10 (U = 2.3 eV on Co)", "before_relaxation": {"source": "a calculated one from the Alexandria database", "space_group": "Cc", "cell": {"a": 15.906, "b": 7.171, "c": 17.371, "beta": 108.41}, "sites": [["Cs", "4a", 0, 0.228, 0], ["Cs", "4a", 0.0427, 0.2533, 0.3178], ["Cs", "4a", 0.2072, 0.2642, 0.6879], ["Cs", "4a", 0.3491, 0.2349, 0.066], ["Co", "4a", 0.2917, 0.2285, 0.3032], ["Cl", "4a", 0.0361, 0.27, 0.5123], ["Cl", "4a", 0.1904, 0.2384, 0.1752], ["Cl", "4a", 0.2498, 0.0061, 0.869], ["Cl", "4a", 0.2807, 0.4868, 0.3719], ["Cl", "4a", 0.3886, 0.2741, 0.6307], ["Cl", "4a", 0.4292, 0.2046, 0.2904]]}}, "values": {"formation_energy_eV_per_atom": -1.924, "energy_above_hull_meV_per_atom": 66, "band_gap_eV": 3.58, "gap_is_direct": true, "least_direct_gap_eV": 3.58, "density_g_per_cm3": 3.31, "volume_Å3_per_atom": 36.67, "magnetic_order": "ferromagnetic", "kind_of_order_is_decided_in_this_method": false, "net_moment_μB_per_formula_unit": 3.0, "dimensions_of_bonding": 3, "is_polar": true, "nearest_neighbours_Å": {"Co–Cl": 2.25, "Cs–Cl": 3.29}, "neighbours": {"Cs1": "7 Cl at 3.29 to 3.81 Å", "Cs2": "8 Cl at 3.33 to 4.19 Å and 1 Co at 4.09 Å [1 more Cl at 4.37 Å]", "Cs3": "7 Cl at 3.30 to 3.53 Å", "Cs4": "7 Cl at 3.31 to 3.68 Å", "Co": "4 Cl (2 at 2.25 and 2 at 2.29 Å) [CoCl₄ tetrahedron, angles 105 to 112°]", "Cl1": "5 Cs at 3.30 to 3.56 Å", "Cl2 and Cl6": "1 Co at 2.29 Å and 5 Cs at 3.44 to 3.67 Å", "Cl3": "1 Co at 2.25 Å and 5 Cs at 3.51 to 4.19 Å", "Cl4": "1 Co at 2.25 Å and 4 Cs at 3.48 to 3.63 Å", "Cl5": "5 Cs at 3.29 to 3.68 Å"}, "shortest_distances_of_other_pairs_Å": {"Cs–Co": 3.83}, "lowest_mixture_of_other_formulas": [{"formula": "Cs3CoCl5", "space_group": "I4/mcm", "share_of_atoms": 0.818, "formation_energy_eV_per_atom": -1.926, "structure_is_from": "the Materials Project"}, {"formula": "CsCl", "space_group": "Pm-3m", "share_of_atoms": 0.182, "formation_energy_eV_per_atom": -2.285, "structure_is_from": "the Materials Project"}], "energy_above_that_mixture_meV_per_atom": 66}, "notes_on_the_results": {"notes": ["Another state ties with parallel spins, which are shown by convention.", "The lowest orders that were compared lie within 1 meV per magnetic atom of each other, so in this method the crystal would order only below about 10 K, if at all, unless other pairs of spins couple more strongly.", "The crystal's relaxation moved far from the starting structure.", "The magnetic order is undecided, since the lowest states are too close to rank with confidence.", "Occupations of the d shells' natural orbitals, out of 1 for each spin, with U = 2.3 eV on Co: Co, majority 1.00 × 4, 0.99 and minority 0.99 × 2, 0.13, 0.11, 0.10.", "The electrons with a U may settle in several states, and this is the lowest that a search found in this cell.", "The band gap is direct, at a point near k = (0.01, 0.52, −0.04). Both edges of the gap belong to the minority spin. The conduction bands are as low at the zone-boundary point k = (0.5, 0.5, −0.5), to within 0.01 eV. Here k is in the reciprocal axes of the conventional cell."]}, "run_times": {"relaxation_and_ground_state": ["The learned potential PET-OMat, first guess at the structure, which DFT may not use (22 atoms): 9 s on 4 vCPUs (Intel Xeon).", "r²SCAN+U+rVV10 single point, 24 runs (spin-polarised): from 9 s (22 atoms, 9 k-points, light settings) to 2.2 min (44 atoms, 24 k-points, light settings) on 16 vCPUs, summing to 16 min.", "r²SCAN+U+rVV10 single point (22 atoms, 15 k-points, light settings): 46 s on 4 vCPUs (Intel Xeon).", "r²SCAN+U+rVV10 search for the lowest filling of the orbitals (22 atoms, 4 k-points, spin-polarised, light settings): 10 min on 4 vCPUs (Intel Xeon).", "r²SCAN+U+rVV10 search for the lowest filling of the orbitals (22 atoms, 9 k-points, spin-polarised, light settings): 77 s on 16 vCPUs (Intel Xeon).", "r²SCAN+U+rVV10 relaxation, 7 runs (spin-polarised): from 14 s (22 atoms, 15 k-points, 2 steps) to 8.2 min (88 atoms, 18 k-points, 2 steps) on 16 vCPUs, summing to 21 min.", "r²SCAN+U+rVV10 single point with band energies, 3 runs (22 atoms, 72 k-points, spin-polarised): from 33 s (bands at 15 k-points) to 3.0 min (bands at 51 k-points) on 16 vCPUs, summing to 5.9 min.", "Together these used 13 vCPU-hours."]}}